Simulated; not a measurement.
{"property": "adsorption energy", "adsorbate": "Hacac", "adsorbate_name": "acetylacetone (enol)", "adsorbate_formula": "C5H8O2", "surface": "bare bixbyite In₂O₃(111)", "series": ["Adsorption of Hacac on bare oxides, changing the oxide", "Adsorption of Hacac on bixbyite In₂O₃(111), changing how the surface is ended"], "definition": "The energy of the slab with one adsorbate, less those of the relaxed clean slab and the free adsorbate, so that a negative one means binding. It has no zero-point, thermal or spin–orbit term.", "method": "Plane-wave PAW DFT, with a dipole correction and Gaussian smearing of 0.01 eV, extrapolated to none. r²SCAN+rVV10 relaxed the slabs at a cutoff of 570 eV with the Γ point. rev-vdW-DF2, RPBE-D3, HSE06-D3 and ωB97M-V are self-consistent single points on those structures, at 510 eV (570 for ωB97M-V). D3 is the dftd3 library's, with zero damping for RPBE and Becke–Johnson damping for HSE06. The free adsorbate is in a box, at Γ, relaxed from a conformer that the learned potential OrbMol chose. The DFT code's cutoffs are the middle of a smooth edge, and its single points have its search for lower electronic states. The slab's runs have no spin, and that with the adsorbate was tested for a magnetic state.", "slab": "The slab was cut from the bulk crystal, with 3 trilayers, of which the lowest is held. Its back is bare and relaxed. Its cell has 72 O and 48 In, and one adsorbate on one side, which is 0.56 per nm².", "search": "The learned potential PET-MAD with D3 and another learned potential proposed poses from 240 starts and 48 further moves. DFT took a few steps in 13 trials, and went on to relax 6. The search was for the whole molecule, and didn't look for its reactions, whose products may lie much lower. Starts were put in contact, so a barrier may lie between the gas and a structure here.", "known_errors": "Against 25 measured energies of small molecules on bare MgO, TiO₂ and ZnO, r²SCAN+rVV10 passed our check. It missed them by 0.12 eV on average (20% of their mean), always binding too strongly, and changes between like cases by 0.08 eV (23%). The other methods' errors in the energies were 9% in rev-vdW-DF2, 17% in RPBE-D3, 24% in HSE06-D3 and 19% in ωB97M-V. In 76 adsorptions of molecules on silicon and, less often, its oxide and nitride, mostly weak ones, the mean differences from our values corrected to CCSD(T) were 8% (0.05 eV) for r²SCAN+rVV10, 10% for rev-vdW-DF2, 12% for ωB97M-V, 15% for RPBE-D3 and 17% for HSE06-D3. In 70 random cases, two searches that were at least as thorough as this one differed by over 0.05 eV in five (by up to 1.2 eV, or about 50%), and in a sixth only one of them found a minimum with the molecule whole. So a lower structure is missed in a few per cent or more. In 25 cases, 1.3 to 2 times the area moved the energy by 0.02 eV on average (1%), and 0.19 at most. In 27 cases on nine crystalline faces, a slab half as thick again moved it by 0.01 eV on average (1%) and 0.08 at most, but on rutile TiO₂(110) the thickness moved it by up to 0.3 eV (12%).", "adsorption_energy_eV": {"r²SCAN+rVV10": -1.83, "rev-vdW-DF2": -1.3, "RPBE-D3": -0.91, "HSE06-D3": -1.91, "ωB97M-V": -2.07}, "agreement": "The 5 functionals agree on the sign. They span 1.16 eV, or 63% of r²SCAN+rVV10's value.", "lower_product_from_another_start": {"about": "So in r²SCAN+rVV10 the whole adsorbate is at best metastable. The barrier to this wasn't calculated and may be high, and other products may lie lower.", "binding": "It is split into C5H7O2 (bonded to the surface's In) and H (bonded to the surface's O). Within the adsorbate 1 O–H bond opened.", "energy_from_the_same_zero_eV": {"r²SCAN+rVV10": -2.73, "rev-vdW-DF2": -2.08, "RPBE-D3": -1.86, "HSE06-D3": -2.65, "ωB97M-V": -2.9}}, "log10_of_the_desorption_rate_per_s": {"about": "Only an estimate, which takes the binding energy for the barrier. Its prefactor of 1e16 per second is assumed, and could be off by two or three powers of ten. Each 0.1 eV of error in the energy is about another, and r²SCAN+rVV10 mostly binds too strongly, so the true rate is probably higher, and may lie outside the range. A reaction may come first.", "150 °C": {"r²SCAN+rVV10": -6, "range_over_the_functionals": [-9, 5]}, "300 °C": {"r²SCAN+rVV10": 0, "range_over_the_functionals": [-2, 8]}}, "in_r²SCAN+rVV10": {"geometry": {"about": "A bond here is a distance within 0.4 Å of the sum of two covalent radii, or 0.3 Å with H.", "binding": "1 of its C is bonded to 1 O of the surface; 2 of its O are each bonded to 1 In of the surface.", "bonds_to_the_surface": {"adsorbate C (which had bonds to 2 C and 1 O) to surface O (which had bonds to 3 In)": {"ang": [1.44], "bond_index_ICOBI": [0.91]}, "adsorbate O (which had bonds to 1 C and 1 H) to surface In (which had bonds to 5 O)": {"ang": [2.18], "bond_index_ICOBI": [0.36]}, "adsorbate O (which had bonds to 1 C) to surface In (which had bonds to 5 O)": {"ang": [2.2], "bond_index_ICOBI": [0.4]}}, "height_of_its_lowest_O_over_the_outermost_O_ang": 0.87, "its_most_changed_bonds_free_and_adsorbed_ang": {"C–O": [[1.312, 1.464], [1.254, 1.351]], "C–C": [[1.376, 1.496], [1.426, 1.352], [1.486, 1.511], [1.501, 1.494]]}, "largest_move_in_the_slab_but_for_H_ang": {"O": 0.24}, "shortest_distance_to_its_periodic_images_ang": 7.69}, "parts_of_the_energy_eV": {"straining_the_slab": 1.08, "straining_the_adsorbate": 2.31, "joining_the_two_in_those_shapes": -5.22}, "rVV10's_term_within_the_whole_eV": -0.54, "bader_charges_e": {"net_on_the_adsorbate's_atoms": -0.16, "at_its_closest_bonds_before_and_after": {"adsorbate C (which had bonds to 2 C and 1 O)": [0.68, 0.9], "surface O (which had bonds to 3 In)": [-1.24, -1.21], "adsorbate O (which had bonds to 1 C and 1 H)": [-1.2, -1.16], "adsorbate O (which had bonds to 1 C)": [-1.2, -1.25]}}, "dipole_of_the_free_adsorbate_debye": 3.12, "shift_of_the_vacuum_level_on_adsorption_eV": -0.19, "other_relaxed_structures": [{"binding": "1 of its C is bonded to 1 O of the surface; 2 of its O are each bonded to 1 In of the surface; 1 of its C is bonded to 1 In of the surface. Within the adsorbate 1 O–H bond opened and 1 O–H bond formed.", "closest_bonds": ["adsorbate C (which had bonds to 2 C and 1 O) to surface O (which had bonds to 3 In), 1.45 Å", "adsorbate O (which had bonds to 1 C) to surface In (which had bonds to 5 O), 2.26 Å"], "energy_from_the_same_zero_eV": -1.8}, {"binding": "2 of its O are each bonded to 1 In of the surface.", "closest_bonds": ["adsorbate O (which had bonds to 1 C) to surface In (which had bonds to 5 O), 2.42 Å", "adsorbate O (which had bonds to 1 C and 1 H) to surface In (which had bonds to 5 O), 2.44 Å"], "energy_from_the_same_zero_eV": -1.6}], "structure": {"about": "In Å, from the slab's nearest atom, with z along the outward normal.", "cell_ang": [[14.324, 0.0, 0.0], [-7.162, 12.405, 0.0], [0.0, 0.0, 29.0]], "adsorbate": ["C 4.13 -0.52 2.12", "C 2.82 -0.93 1.52", "O 2.87 -2.05 0.77", "C 1.67 -0.25 1.75", "C 0.33 -0.67 1.23", "C -0.80 -0.47 2.21", "O 0.40 -2.09 0.90", "H 4.08 0.48 2.56", "H 4.91 -0.54 1.36", "H 4.42 -1.24 2.89", "H 1.70 0.64 2.37", "H -1.74 -0.82 1.77", "H -0.61 -1.03 3.13", "H -0.90 0.59 2.44", "H 1.41 -2.29 0.83"], "nearest_atoms_of_the_slab": ["O 0.00 0.00 0.00", "In -0.31 -2.11 -1.16", "In 3.57 -1.83 -1.30", "O 3.54 0.25 -0.85", "O -3.53 -0.02 -0.13", "O 1.48 -1.31 -1.97", "O 5.74 -1.21 -1.45", "O 3.46 -3.94 -1.61", "In 5.34 1.04 -1.29", "O -2.08 -3.22 -0.63", "In 1.63 0.84 -1.31", "In -1.82 0.96 -0.97", "O 0.27 -4.05 -1.80", "O -1.71 2.93 -0.14", "O 1.88 2.80 -0.48", "In -3.60 -1.88 -1.24", "In 1.81 -5.42 -1.27"]}}, "orbital_levels_from_the_vacuum_eV": {"about": "A thin slab's edges differ from a thick crystal's, and may be those of either face. An empty level within 1.2 eV of the vacuum is left out.", "r²SCAN+rVV10": {"clean_slab_over_the_whole_zone": {"highest_filled": -6.5, "lowest_empty": -5.09}, "free_adsorbate": {"highest_filled": -6.14, "lowest_empty": -2.11}, "with_the_adsorbate_on_the_mesh": {"highest_filled": -5.55, "lowest_empty": -4.86, "shares_of_those_on_the_adsorbate": [0.86, 0.01]}}, "HSE06": {"clean_slab_over_the_whole_zone": {"highest_filled": -7.18, "lowest_empty": -4.79}, "free_adsorbate": {"highest_filled": -6.67, "lowest_empty": -1.78}, "with_the_adsorbate_on_the_mesh": {"highest_filled": -6.04, "lowest_empty": -4.58, "shares_of_those_on_the_adsorbate": [0.87, 0.01]}}}, "runs_below": "They are those on the slab with its adsorbate, and any that ran out of memory. The references' had like inputs, and are left out with their warnings. The first steps were stopped after six on purpose, which the DFT code can call a failure.", "run_times": ["relaxations with a learned potential, and not DFT (135 atoms): 49 s on one shared H100.", "search for poses with the learned potential PET-MAD-S 1.6.0 and D3 (135 atoms): 2,352 s on 16 vCPUs (AMD EPYC).", "r²SCAN+rVV10 first steps from several poses in the DFT code, 4 runs (135 atoms): 286 to 553 s each on 8 vCPUs (AMD EPYC).", "r²SCAN+rVV10 relaxation, 6 runs (135 atoms): 162 to 467 s each on 8 vCPUs (AMD EPYC).", "r²SCAN+rVV10 single point, 4 runs (135 atoms): 125 to 388 s each on 16 vCPUs (AMD EPYC).", "rev-vdW-DF2 and RPBE single points, 2 runs (135 atoms): 102 to 116 s each on 8 vCPUs (AMD EPYC).", "HSE06 single point, 2 runs (135 atoms): 16 to 18 s each on one H200.", "ωB97M-V single point (135 atoms): 32 s on one H100.", "ωB97M-V single point (135 atoms): 34 s on one H200."]}